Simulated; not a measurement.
{"formula": "PaHBrCl", "space_group": "R3m", "property": "band gap", "method": {"name": "HSE06, without phonons or spin–orbit coupling", "program": "dft", "known_error": "We have no test on such magnets, and in our tests on four magnetic dioxides of actinides HSE06 missed the measured gap by 0.3 eV on average."}, "notes": ["HSE06 with spin–orbit coupling isn't set up here for magnets.", "Spin–orbit coupling, which is left out, splits a partly filled f shell, and may change this gap markedly.", "Coordinates of k are in the reciprocal axes of the conventional cell.", "The remaining notes are on the crystal's structure and ground state.", "Few compounds of Pa have been made, so a missing competing phase is likelier than usual.", "A partly filled 5f shell has several states in r²SCAN, and a calculation can end in one that is up to 0.1 eV per atom above the lowest, with another gap and another ranking of the magnetic orders. In our tests, r²SCAN's volumes for metals with moments on uranium, plutonium or americium ran from 6% too small to 15% too large.", "The ground state's moments on protactinium are the spins alone, without the orbital moments that spin–orbit coupling brings. The real moments on protactinium, and their order, may be quite different, and in many such metals they vanish.", "DFT can miss strong correlation in the 5f bands of protactinium, so the real states at the Fermi level may be quite different.", "Without a U, r²SCAN+rVV10 can turn an insulating oxide or halide with moments into a metal.", "r²SCAN+rVV10 can give a metal moments that are too large, or that the real one lacks, and can choose the wrong order."], "caution": "Some of these results are doubtful; see the notes after them.", "values": {"band_gap_eV": 0.18, "gap_type": "direct", "valence_top_at": "zone-boundary point k = (0, 0, 1.5)", "conduction_bottom_at": "zone-boundary point k = (0, 0, 1.5)", "least_direct_gap_eV": 0.18, "band_gap_with_spin_orbit_eV": null}, "structure": {"cell": {"a": 3.826, "c": 20.836}, "sites": [["Pa", "3a", 0, 0, 0], ["H", "3a", 0, 0, 0.3342], ["Br", "3a", 0, 0, 0.7653], ["Cl", "3a", 0, 0, 0.5771]], "relaxed_in": "r²SCAN+rVV10", "starting_structure": "a calculated one from the Alexandria database"}, "ground_state": {"method": "r²SCAN+rVV10", "program": "dft", "energy_above_hull_meV_per_atom": 1, "band_gap_eV": 0.0, "band_gap_with_spin_orbit_eV": 0.0, "magnetic_order": "ferromagnetic", "kind_of_order_is_decided_in_this_method": false}, "notes_on_the_results": {"notes": ["Both edges belong to the majority spin.", "The valence bands are as high at Γ, to within 0.01 eV.", "HSE06's state is the lower of two that were found with the d or f orbitals filled differently, by 11 meV per atom.", "The remaining notes are on the crystal's structure and ground state.", "The magnetic order is undecided, since the lowest states are too close to rank with confidence."]}, "run_times": {"this_property": ["HSE06 single point with band energies, 3 runs (4 atoms, 196 k-points, bands at 7 k-points, spin-polarised): 2.5 to 4.7 min each on 16 vCPUs, summing to 10 min.", "PBEsol+U single point, 4 runs (4 atoms, 32 k-points, spin-polarised): 3 to 12 s each on 4 vCPUs (AMD EPYC), summing to 24 s.", "PBEsol+U search for the lowest filling of the orbitals (4 atoms, 32 k-points, spin-polarised, light settings): 21 s on 4 vCPUs (AMD EPYC).", "Together these used 2.8 vCPU-hours."]}}